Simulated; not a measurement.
{"formula": "TiAs2", "space_group": "Pnma", "property": "plasma frequency and Fermi velocity", "method": {"name": "r²SCAN", "program": "The DFT code and BoltzTraP2 26.3.1", "known_error": "In our tests on 28 metals, its plasma frequencies missed the measured ones by 13% in the median and were mostly too high, most of all in the magnets Fe and FeSn, at 1.7 and 2.6 times the measured."}, "notes": ["BoltzTraP2 interpolated the bands from 1170 irreducible k-points. The sums over the Fermi surface are at 300 K, without spin–orbit coupling. The plasma frequency is Drude's, unscreened. All electrons are taken to have one mean free path λ, which isn't calculated. Correlations that make electrons heavier are left out."], "caution": "The crystal's structure or ground state is in some doubt; see the notes after the results.", "values": {"plasma_frequency_eV": 1.8, "rms_fermi_velocity_1e5_m_per_s": 3.21, "resistivity_times_mean_free_path_1e-16_ohm_m2": 53.2, "lowest_plasma_frequency_eV": 1.31, "highest_plasma_frequency_eV": 2.04, "resistivity_times_mean_free_path_along_best_axis_1e-16_ohm_m2": 41.4, "resistivity_times_mean_free_path_along_worst_axis_1e-16_ohm_m2": 102}, "structure": {"cell": {"a": 6.594, "b": 3.567, "c": 8.594}, "sites": [["Ti", "4c", 0.2355, 0.25, 0.1626], ["As", "4c", 0.074, 0.25, 0.8542], ["As", "4c", 0.1271, 0.25, 0.4569]], "relaxed_in": "r²SCAN", "starting_structure": "a calculated one from the Alexandria database"}, "ground_state": {"method": "r²SCAN", "program": "dft", "energy_above_hull_meV_per_atom": 20, "magnetic_order": "none"}, "notes_on_the_results": {"notes": ["The plasma frequency is 2.04 eV along a, 1.95 along b and 1.31 along c, with a root mean square of 1.80. On their own k-mesh, these sums have 0.20 states per eV and atom at the Fermi level.", "The resistivity times λ is 41.4 × 10⁻¹⁶ Ω m² along a, 44.4 along b and 102 along c, with a harmonic mean of 53.2.", "The remaining notes are on the crystal's structure and ground state.", "Another structure of this formula, one from the Materials Project in space group Pnnm, lies 9 meV per atom below the crystal."]}, "run_times": {"this_property": ["r²SCAN single point with band energies, 7 runs (12 atoms, 240 k-points): from 8 s (bands at 192 k-points) to 37 s (bands at 1,170 k-points) on 16 vCPUs, summing to 1.9 min.", "BoltzTraP2, band interpolation and Boltzmann transport, 4 runs (12 atoms): from 2 s (6 bands, 75 irreducible k-points) to 7 s (7 bands, 1,170 irreducible k-points) on 4 vCPUs (Intel Xeon), summing to 14 s.", "Together these used 31 vCPU-minutes."]}}